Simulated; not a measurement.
{"formula": "Y6Zn2In", "space_group": "Immm", "property": "electric field gradients and quadrupole couplings", "method": {"name": "r²SCAN", "program": "dft", "known_error": "In our tests on 74 crystals, 83 quadrupole couplings of various elements lay typically 10% from the measured ones, and within 25% four times in five, though small ones can be far off."}, "notes": ["The gradients are for atoms at rest. Vzz is the tensor's principal value of largest size. A coupling is the size of eQVzz/h, for the isotope's tabulated quadrupole moment Q (Stone, IAEA, INDC(NDS)-0833, 2021). A site's number counts its element's sites in the structure's order.", "Spin–orbit coupling is left out, which can move the gradients at and beside In. In our tests it moved some heavy elements' by next to nothing, and Bi's in Bi₂Se₃ by over half."], "caution": "Some of these results are doubtful; see the notes after them.", "values": {"sites": {"Y1": {"Vzz_1e21_V_per_m2": 1.79, "asymmetry": 0.82}, "Y2": {"Vzz_1e21_V_per_m2": -4.55, "asymmetry": 0.9}, "Y3": {"Vzz_1e21_V_per_m2": -7.47, "asymmetry": 0.4}, "Zn1": {"Vzz_1e21_V_per_m2": -4.95, "asymmetry": 0.94, "isotope": "67Zn", "quadrupole_coupling_size_MHz": 14.6, "highest_NQR_line_MHz": 3.9}, "Zn2": {"Vzz_1e21_V_per_m2": 3.92, "asymmetry": 0.34, "isotope": "67Zn", "quadrupole_coupling_size_MHz": 11.6, "highest_NQR_line_MHz": 3.4}, "In1": {"Vzz_1e21_V_per_m2": -3.28, "asymmetry": 0.38, "Vzz_axis": "along a (towards a neighbouring Zn)", "isotope": "115In", "quadrupole_coupling_size_MHz": 61.2, "highest_NQR_line_MHz": 10.1}, "In2": {"Vzz_1e21_V_per_m2": -4.4, "asymmetry": 0.62, "Vzz_axis": "along c", "isotope": "115In", "quadrupole_coupling_size_MHz": 82.1, "highest_NQR_line_MHz": 13.3}}}, "structure": {"cell": {"a": 9.812, "b": 9.726, "c": 10.427}, "sites": [["Y", "8l", 0, 0.204, 0.1822], ["Y", "8m", 0.2978, 0, 0.236], ["Y", "8n", 0.3149, 0.2791, 0], ["Zn", "4e", 0.1405, 0, 0], ["Zn", "4i", 0, 0, 0.3801], ["In", "2b", 0, 0.5, 0.5], ["In", "2d", 0.5, 0, 0.5]], "relaxed_in": "r²SCAN", "starting_structure": "a calculated one from the Alexandria database"}, "ground_state": {"method": "r²SCAN", "program": "dft", "energy_above_hull_meV_per_atom": 19, "magnetic_order": "none"}, "notes_on_the_results": {"notes": ["By Löwdin's projections, In1's p orbital along the axis of Vzz holds 0.98 electrons, and the two across it 0.93 each on average; In2's p orbital along the axis of Vzz holds 1.03 electrons, and the two across it 1.00 each on average. These counts move charge from anions to cations, so they compare only between sites with like neighbours, and to about 0.03 electron. In our tests an imbalance of under 0.2 electron followed the gradient poorly.", "At Y1, Y2, Y3, Zn1 and Zn2, a coarser mesh of k-points may change the gradient by up to a quarter, or by 0.04 × 10²¹ V/m² where it is small.", "Where the asymmetry is near 1, Vzz's sign and axis say little."]}, "run_times": {"this_property": ["r²SCAN single point with electric field gradients, 2 runs (18 atoms): 19 s (192 k-points) and 28 s (384 k-points) on 16 vCPUs (AMD EPYC).", "r²SCAN single point (18 atoms, 192 k-points): 30 s on 16 vCPUs (AMD EPYC).", "Together these used 21 vCPU-minutes."]}}